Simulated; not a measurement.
{"formula": "RbRuF5", "space_group": "C2/c", "property": "magnetic ground state among collinear orders", "method": {"name": "r²SCAN", "program": "dft", "known_error": "On insulators without a U in our tests, it told rightly whether a magnet has a net moment or is an antiferromagnet in 124 of 135, missed measured ordered moments by 0.4 μB on average, and gave an order to 9 of 22 that really have none. Its competing phases and elements may have used any of our builds. Put on one zero, their energies agreed within 0.13 meV per atom in nine of ten, but about one magnetic run in fifty ended in another state."}, "notes": ["The moments are spins alone, and a site's is that within a sphere whose radius is about 0.4 of its atom's shortest bond. That holds only a third to three quarters of a 4d or 5d ion's spin.", "A label such as F2 counts that element's sites, in the structure's order."], "caution": "Some of these results are doubtful; see the notes after them.", "values": {"magnetic_order": "antiferromagnetic", "kind_of_order_is_decided_in_this_method": true, "net_moment_μB_per_formula_unit": 0.0, "site_moments_μB": {"Ru": [1.16, -1.16], "F2": [0.06, -0.06], "F3": [0.11, -0.11]}, "list_of_orders": [{"order": "spins opposed in all of the Ru–Ru pairs at 3.79 Å and all at 5.55 Å", "energy_meV_per_magnetic_atom": -8.8}, {"order": "the ground state's order (spins opposed in all of the Ru–Ru pairs at 3.79 Å and none at 5.55 Å)", "energy_meV_per_magnetic_atom": -8.2}, {"order": "spins opposed in half of the Ru–Ru pairs at 3.79 Å and all at 5.55 Å", "energy_meV_per_magnetic_atom": -0.6}, {"order": "spins opposed in none of the Ru–Ru pairs at 3.79 Å and all at 5.55 Å", "energy_meV_per_magnetic_atom": -0.5}, {"order": "parallel spins", "energy_meV_per_magnetic_atom": 0}]}, "structure": {"cell": {"a": 7.92, "b": 7.772, "c": 7.519, "beta": 93.48}, "sites": [["Rb", "4e", 0, 0.5362, 0.25], ["Ru", "4a", 0, 0, 0], ["F", "4e", 0, -0.0854, 0.25], ["F", "8f", 0.0674, 0.2293, 0.0663], ["F", "8f", 0.2307, 0.0556, 0.4947]], "relaxed_in": "r²SCAN", "starting_structure": "a calculated one from the Alexandria database"}, "ground_state": {"method": "r²SCAN", "program": "dft", "energy_above_hull_meV_per_atom": 29}, "notes_on_the_results": {"notes": ["By their coarse meshes of k-points, the list's energies can be several meV off.", "The crystal's relaxation moved far from the starting structure.", "The crystal lies 29 meV per atom above another structure of this formula, one built by analogy in space group P2_12_12_1.", "Spins are opposed in all of the Ru–Ru pairs at 3.76 Å. The spins form alternating (001) layers, 3.8 Å apart. The pairs that F bridges at over 140° are Ru–F–Ru at 3.76 Å (141°), all opposed.", "This is the lowest state found from 13 collinear starts. The list's distances and energies, per Ru, are from rougher runs with fewer k-points, on the structure relaxed from parallel spins. With the two compared states relaxed and with the full k-points, this state lies 22 meV per Ru below parallel spins. The order that is lowest in the list has no final run to set against this one, so the pattern of the opposed spins is in doubt. The list leaves out further states, from −0.4 up.", "This order ends lower than in the list, after a relaxation that shifts atoms by up to 0.09 Å.", "Without a U, the gap in r²SCAN of a compound with moments on an open d shell can be several times too narrow.", "The ground state leaves out spin–orbit coupling, which is strong on Ru, and can change or remove the moments, and with them the order and any gap."]}}